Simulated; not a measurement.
{"material": "a (111) superlattice of perovskite BaTiO₃ and BaZrO₃, with 2 and 2 planes of cations in turn, stress-free", "wanted": "its permittivity, soft modes and gap, as a capacitor's dielectric", "series": ["a (111) superlattice of perovskite BaTiO₃ and another oxide, with 2 and 2 planes of cations in turn, stress-free: that oxide changes", "a (hkl) superlattice of perovskite BaTiO₃ and BaZrO₃, with 2 and 2 planes of cations in turn, stress-free: the layers' plane changes", "a (111) superlattice of perovskite BaTiO₃ and BaZrO₃, stress-free: the number of planes of each changes"], "method": "Plane-wave PAW DFT in VASP 6.6.1 (a patched build, r10 and r13), at 0 K and without spin, in a neutral periodic cell, Ba₈Ti₄Zr₄O₂₄. It has a cutoff of 600 eV, mostly the GW potentials, a correction for Pulay stress, and 8 k-points, moved a quarter of a step off Γ. The learned potential PET-MAD searched for distortions from 34 shaken starts, and PBEsol relaxed its lowest minimum. Each functional relaxed the atoms and the lattice itself, and went on downhill wherever a vibration at Γ was unstable, alone or with a strain, whose stiffness was taken from the learned potential. So only distortions with this cell's period were tried. Force constants are by central differences: along all 117 directions in PBEsol, and along the soft and polar ones (24 in r²SCAN+rVV10 and 25 in the LDA) in the others, with PBEsol's between the rest. Optical permittivities and Born charges are by perturbation theory, which VASP doesn't have for meta-GGAs. So each permittivity that is labelled r²SCAN+rVV10 has that functional's structure and forces, but PBEsol's optical part and Born charges on that structure. For fields of 1 MV/cm, the atoms are relaxed at fixed strain under the field's forces on their zero-field Born charges, with the symmetry that the field leaves. Gaps are on a finer mesh through Γ. A hybrid's is for the r²SCAN+rVV10 structure, as PBEsol's gap there plus the hybrid's change from it on a coarse mesh. The dielectric-dependent hybrid is PBE0 with its share of exact exchange set to 1 over PBEsol's mean optical permittivity there. In PBEsol and the LDA the force constants and the relaxations in a field have a real-space grid twice as fine as the structure's, since the force on Zr is sensitive to it.", "definitions": "Permittivities are relative and at fixed strain, for one domain with classical ions at 0 K, and have no part from moving walls, hopping defects or carriers. a, b and c are the conventional axes of the ideal perovskite structure, as this cell deforms them. Where it shears them, values along a, b and c are along the three perpendicular directions that lie nearest to them. A mean is a third of the trace. A numerical range is for every force constant being 0.1 eV/Å² stiffer or softer, and a permittivity is given as over a value where a direction that carries a dipole is too flat to resolve. The permittivity between two fields is the change in electric displacement over the change in field, each applied to the relaxed cell. An axis's soft mode is the lowest transverse vibration that gives at least a tenth of the ions' permittivity along it, or else the one that gives most. Where several give about a tenth, a slight change in the forces can change which that is. A negative frequency is an imaginary one. A polar distortion is one that allows a polarisation which the ions on their ideal sites wouldn't, and may be only a dopant's off-centring. Shifts are from the nearest ideal sites, less the anions' mean shift. Their polarisation has no part from the electrons, and includes that of the atoms that move around a dopant or vacancy, which isn't ferroelectricity. Space groups hold within 0.012 Å, and coordinations are Hoppe's effective ones. A cell's framework is the bonds of the cations on Ti's sites, up to 1.3 times each one's mean length. The cell counts as its phase while it keeps most of the ideal framework's bonds, gains few others, and keeps roughly its shape, so it may be tilted, distorted, or rebuilt around a dopant.", "known_errors": ["Against measurements, where the first method is judged by marks that were set beforehand. In these checks alone, a cell with any polar distortion counts as having a 1/ε of 0, since none of the measured crystals is ferroelectric.", "1/ε of titanates and KTaO₃ at room temperature, in r²SCAN+rVV10, PBEsol and the LDA: 5 values are off by a mean 46%, 61% and 32%, or with signs −43%, −61% and −12% (mark 20%). That misses. Scored again afterwards, with each polar cell's own permittivity: 5 values are off by a mean 36%, 42% and 32%, or with signs −33%, −41% and −12%.", "1/ε of rutile, titanates and BaZrO₃ under 50 K, in r²SCAN+rVV10, PBEsol and the LDA: 6 values are off by a mean 32%, 49% and 31%, or with signs −27%, −49% and −2.7% (mark 20%). That misses.", "1/ε between undoped oxides or their axes, in r²SCAN+rVV10, PBEsol and the LDA: 20 changes are off by 23%, 24% and 26% of their mean size (mark 50%); the sign is right in 20, 20 and 20 of 20 (mark 80%). That passes. Scored again afterwards, with each polar cell's own permittivity: 20 changes are off by 24%, 26% and 26% of their mean size; the sign is right in 20, 19 and 20 of 20.", "Whether a crystal, alloy or strained film is ferroelectric when cold, in r²SCAN+rVV10, PBEsol and the LDA: it's right in 17, 15 and 17 of 19 (mark 80%). That passes.", "SrTiO₃'s permittivity between ±1 MV/cm at room temperature, from a fit that is probably extrapolated, and which of two directions in rutile a field lowers more, in r²SCAN+rVV10, PBEsol and the LDA: 1 value is off by 39%, 54% and 17%, or with signs 39%, 54% and 17% (mark 30%); the sign is right in 1, 1 and 1 of 1 (mark 100%). That misses.", "Undoped oxides' soft modes at room temperature, in r²SCAN+rVV10, PBEsol and the LDA: 11 values are off by a mean 17%, 27% and 15%, or with signs −14%, −27% and −9% (mark 15%). That misses.", "Undoped oxides' lattice constants at room temperature, in r²SCAN+rVV10, PBEsol and the LDA: 12 values are off by a mean 0.2%, 0.3% and 1.2%, or with signs −0.2%, −0.3% and −1.2% (mark 0.5%). That passes.", "Undoped oxides' optical permittivity, which for the first method is PBEsol's on its structure, in r²SCAN+rVV10, PBEsol and the LDA: 7 values are off by a mean 15%, 16% and 15%, or with signs 15%, 16% and 15% (mark 10%). That misses.", "Undoped oxides' gaps, mostly optical ones, in HSE06, the dielectric-dependent hybrid, r²SCAN+rVV10, PBEsol and the LDA: 18 values are off by a mean 8%, 6%, 29%, 42% and 40%, or with signs −2.6%, 3.0%, −29%, −42% and −40% (mark 10%); 11 changes are off by 38%, 20%, 38%, 48% and 43% of their mean size (mark 50%); the sign is right in 10, 11, 10, 9 and 10 of 11 (mark 80%). That passes.", "No superlattice has a check against measurements.", "A ferroelectric cell's permittivity is that of one frozen domain. So a dopant or strain that makes it more polar can lower it here, and yet raise it at room temperature, by bringing the Curie point nearer. No such permittivity has a check against measurements.", "A finer k-mesh moved a soft mode's force constant by up to 0.1 eV/Å² in rutile, anatase and SrTiO₃, which is about 3% of a permittivity of 100, and 30% of one of 1,000. Equivalent axes can differ by as much. Four cases were repeated whole on finer meshes, which moved their gaps by under 1%.", "In the first 63 repeats in Quantum ESPRESSO, with other potentials, PBEsol's 1/ε differed by a median 3%. Soft crystals differed more: KTaO₃'s permittivity was about 330 here and 2,500 there, and BaO's 109 and 75.", "The learned potential slightly favours polar forms. Of the first 135 cells that were searched again from another seed, two ended lower, by 1 and 4 meV per formula unit. "], "doubts": ["Some of these results are doubtful; see the notes after them."], "static_permittivity_normal_to_the_layers": {"r²SCAN+rVV10": 104, "PBEsol": 167, "LDA": 126}, "static_permittivity_along_a_b_c": {"r²SCAN+rVV10": [338, 338, 90.6], "PBEsol": [770, 188, 129], "LDA": [360, 360, 360]}, "mean_static_permittivity": {"r²SCAN+rVV10": 255, "PBEsol": 362, "LDA": 360}, "principal_static_permittivities": {"r²SCAN+rVV10": [88.7, 123, 550], "PBEsol": [107, 119, 860], "LDA": [126, 477, 477]}, "optical_permittivity_along_a_b_c": {"PBEsol on the r²SCAN+rVV10 structure": [5.64, 5.64, 5.58], "PBEsol": [5.67, 5.6, 5.59], "LDA": [5.69, 5.69, 5.69]}, "normal to the layers": {"static_permittivity's_numerical_range": {"r²SCAN+rVV10": [98.8, 110], "PBEsol": [141, 233], "LDA": [118, 135]}, "permittivity_between_fields_of_±1_MV_per_cm": {"r²SCAN+rVV10": 115, "PBEsol": 131, "LDA": 114}, "polarisation_gained_in_each_field_uC_per_cm2": {"r²SCAN+rVV10": [11.64, 8.59], "PBEsol": [11.96, 10.97], "LDA": [10.01, 10.01]}, "energy_stored_in_each_field_J_per_cm3": {"r²SCAN+rVV10": [6.27, 4.27], "PBEsol": [5.67, 5.4], "LDA": [4.74, 4.74]}}, "soft_mode_along_a_b_c_per_cm": {"r²SCAN+rVV10": [52, 52, 129], "PBEsol": [41, 41, 41], "LDA": [58, 58, 58]}, "its_share_of_the_ions'_permittivity": {"r²SCAN+rVV10": [0.78, 0.78, 0.43], "PBEsol": [0.95, 0.39, 0.18], "LDA": [0.82, 0.82, 0.82]}, "the_cell's_lowest_and_highest_optical_vibration_per_cm": {"PBEsol": [42, 802]}, "gap_eV": {"r²SCAN+rVV10": 2.74, "PBEsol": 2.34, "LDA": 2.28, "HSE06": 3.84, "dielectric-dependent hybrid": 3.92}, "dielectric-dependent_hybrid's_share_of_exact_exchange": 0.178, "space_group": {"r²SCAN+rVV10": "Cm, with a polar distortion", "PBEsol": "P1, with a polar distortion", "LDA": "R-3m"}, "a_b_c_A": {"r²SCAN+rVV10": [4.088, 4.088, 4.096], "PBEsol": [4.072, 4.08, 4.082], "LDA": [4.043, 4.043, 4.043]}, "angles_deg": {"r²SCAN+rVV10": [89.9, 89.9, 89.9], "PBEsol": [90.0, 89.9, 89.9], "LDA": [89.9, 89.9, 89.9]}, "volume_per_formula_unit_A3": {"r²SCAN+rVV10": 68.45, "PBEsol": 67.82, "LDA": 66.07}, "mean_polar_shift_of_Ti_along_a_b_c_A": {"r²SCAN+rVV10": [-0.033, -0.033, 0.061], "PBEsol": [-0.009, -0.053, 0.059], "LDA": [0.0, 0.0, 0.0]}, "polarisation_of_the_ions'_shifts_by_formal_charges_uC_per_cm2": {"r²SCAN+rVV10": 7.6, "PBEsol": 8.2, "LDA": 0.0}, "mean_angle_at_the_anions_that_join_octahedra_deg": {"r²SCAN+rVV10": 177.4, "PBEsol": 177.2, "LDA": 179.7}, "what_explains_them_in_r²SCAN+rVV10": {"by_element": {"Ba": {"mean_bond_A": 2.89, "shortest_bond_A": 2.791, "coordination": 11.9, "largest_shift_A": 0.1, "mean_PBEsol_born_charge_along_a_b_c_e": [2.76, 2.76, 2.76]}, "Ti": {"mean_bond_A": 1.985, "shortest_bond_A": 1.915, "coordination": 5.8, "largest_shift_A": 0.09, "mean_PBEsol_born_charge_along_a_b_c_e": [6.6, 6.6, 6.39]}, "Zr": {"mean_bond_A": 2.091, "shortest_bond_A": 2.055, "coordination": 6.0, "largest_shift_A": 0.07, "mean_PBEsol_born_charge_along_a_b_c_e": [6.55, 6.55, 6.5]}, "O": {"largest_shift_A": 0.1, "mean_PBEsol_born_charge_along_a_b_c_e": [-3.11, -3.11, -3.07]}}, "framework's_bonds": {"ideal": 48, "lost": 0, "new": 0}, "valence_edge": {"over_the_mean_potential_at_the_oxygen_cores_eV": 121.93, "elements'_shares": {"O": 0.99}}, "conduction_edge": {"over_the_mean_potential_at_the_oxygen_cores_eV": 124.67, "elements'_shares": {"Ti": 0.8, "Zr": 0.14}}}, "changes": {"from": "perovskite BaTiO₃, stress-free", "1000 over the mean static permittivity": {"r²SCAN+rVV10": -16.6, "PBEsol": -15.1, "LDA": -8.4, "methods_agree_on_the_sign": "yes"}, "the gap, in eV": {"r²SCAN+rVV10": -0.01, "PBEsol": 0.02, "LDA": 0.15, "HSE06": -0.03, "dielectric-dependent hybrid": 0.04, "methods_agree_on_the_sign": "no"}}, "r²SCAN+rVV10_structure": {"cell_A": [[4.085, -4.085, 0.0], [4.095, 4.095, 8.196], [-4.087, -4.087, 8.188]], "fractional_positions": {"Ba": "0.5000 0.0091 0.4986; 0.5000 0.2500 0.7533; 0.0000 0.0091 0.9986; 0.0000 0.2500 0.2533; 0.0000 0.4908 0.5051; 0.0000 0.7498 0.7509; 0.5000 0.4908 0.0051; 0.5000 0.7498 0.2509", "Ti": "0.0000 0.1282 0.6290; 0.0000 0.3714 0.8824; 0.5000 0.1282 0.1290; 0.5000 0.3714 0.3824", "Zr": "0.5000 0.6197 0.6295; 0.5000 0.8801 0.8755; 0.0000 0.6197 0.1295; 0.0000 0.8801 0.3755", "O": "0.0000 0.0085 0.5013; 0.2407 0.0082 0.7424; 0.0000 0.2478 0.7446; 0.7593 0.0082 0.7424; 0.5000 0.0085 0.0013; 0.2593 0.0082 0.2424; 0.7407 0.0082 0.2424; 0.5000 0.2478 0.2446; 0.2533 0.2512 0.4967; 0.7467 0.2512 0.4967; 0.5000 0.4920 0.4955; 0.2406 0.4918 0.7544; 0.7594 0.4918 0.7544; 0.5000 0.7506 0.7493; 0.2467 0.2512 0.9967; 0.0000 0.4920 0.9955; 0.2594 0.4918 0.2544; 0.0000 0.7506 0.2493; 0.2507 0.7498 0.4989; 0.7533 0.2512 0.9967; 0.7406 0.4918 0.2544; 0.7493 0.7498 0.4989; 0.2493 0.7498 0.9989; 0.7507 0.7498 0.9989"}}, "notes_on_the_results": {"doubts": ["In PBEsol a vibration that carries a dipole is so soft that the static permittivity normal to the layers is uncertain by more than 20%.", "The cell has a polar distortion in r²SCAN+rVV10 and PBEsol but not in the LDA, so their static permittivities lie on opposite sides of a polar instability.", "In r²SCAN+rVV10 and PBEsol the cell is polar, so its permittivity may be a frozen ferroelectric's, and far from that at room temperature."]}, "run_times": ["a search with the learned potential PET-MAD, 3 runs (20 to 40 atoms): 70 to 180 s each on 16 vCPUs (AMD EPYC, Intel Xeon).", "PBEsol relaxation in VASP, 3 runs (40 atoms): 469 to 1,244 s each on 32 vCPUs (AMD EPYC, Intel Xeon).", "PBEsol forces on displaced atoms in VASP, 14 runs (40 atoms): 1,477 to 4,643 s each on 32 vCPUs (AMD EPYC, Intel Xeon).", "r²SCAN+rVV10 relaxation in VASP, 3 runs (40 atoms): 1,238 to 2,036 s each on 32 vCPUs (AMD EPYC).", "PBEsol permittivity and Born charges by perturbation theory in VASP, 2 runs (40 atoms): 2,591 to 3,499 s each on 32 vCPUs (AMD EPYC).", "r²SCAN+rVV10 forces on displaced atoms in VASP, 5 runs (40 atoms): 772 to 1,420 s each on 32 vCPUs (AMD EPYC, Intel Xeon).", "LDA relaxation in VASP (40 atoms): 1,151 s on 32 vCPUs (AMD EPYC).", "LDA forces on displaced atoms in VASP, 3 runs (40 atoms): 362 to 2,868 s each on 32 vCPUs (AMD EPYC).", "r²SCAN+rVV10 relaxation under constant forces in VASP, 4 runs (40 atoms): 811 to 1,966 s each on 32 vCPUs (AMD EPYC, Intel Xeon).", "r²SCAN+rVV10 levels on a fine mesh in VASP (40 atoms): 1,075 s on 32 vCPUs (AMD EPYC).", "PBEsol relaxation under constant forces in VASP, 3 runs (40 atoms): 411 to 1,301 s each on 32 vCPUs (AMD EPYC, Intel Xeon).", "PBEsol levels on a fine mesh in VASP, 2 runs (40 atoms): 563 to 837 s each on 32 vCPUs (AMD EPYC).", "LDA permittivity and Born charges by perturbation theory in VASP (40 atoms): 2,210 s on 32 vCPUs (AMD EPYC).", "LDA relaxation under constant forces in VASP (40 atoms): 817 s on 32 vCPUs (AMD EPYC).", "LDA levels on a fine mesh in VASP (40 atoms): 676 s on 32 vCPUs (AMD EPYC).", "HSE06 single point in VASP, 3 runs (20 to 40 atoms): 317 to 1,535 s each on 32 vCPUs (AMD EPYC).", "dielectric-dependent hybrid single point in VASP (40 atoms): 1,183 s on 32 vCPUs (AMD EPYC).", "PBEsol relaxation in VASP, 8 runs (20 atoms): 161 to 1,376 s each on 16 vCPUs (AMD EPYC, Intel Xeon).", "PBEsol forces on displaced atoms in VASP, 3 runs (20 atoms): 767 to 1,087 s each on 16 vCPUs (AMD EPYC).", "r²SCAN+rVV10 relaxation in VASP, 3 runs (20 atoms): 628 to 1,271 s each on 16 vCPUs (AMD EPYC, Intel Xeon).", "PBEsol permittivity and Born charges by perturbation theory in VASP, 2 runs (20 atoms): 784 to 1,120 s each on 16 vCPUs (AMD EPYC, Intel Xeon).", "r²SCAN+rVV10 forces on displaced atoms in VASP, 4 runs (20 atoms): 716 to 1,099 s each on 16 vCPUs (AMD EPYC).", "LDA relaxation in VASP, 2 runs (20 atoms): 174 to 296 s each on 16 vCPUs (AMD EPYC, Intel Xeon).", "LDA forces on displaced atoms in VASP, 2 runs (20 atoms): 508 to 547 s each on 16 vCPUs (AMD EPYC).", "PBEsol levels on a fine mesh in VASP, 2 runs (20 atoms): 147 to 291 s each on 16 vCPUs (AMD EPYC, Intel Xeon)."]}